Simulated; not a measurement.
{"formula": "CdNi2Cl6", "space_group": "P-31m", "property": "effective masses", "method": {"name": "r²SCAN+U+rVV10 without spin–orbit coupling or phonons, as the bare bands' conductivity masses, averaged over each edge's carriers at 300 K", "program": "The DFT code and BoltzTraP2 26.3.1"}, "notes": ["A carrier's mass is the harmonic mean over directions.", "The distance to the next band is the least at one k-point, among the states within 0.1 eV of the edge.", "Spin–orbit coupling splits a degenerate valence top, and can make the holes' density-of-states mass lighter.", "The moments are held in their order, which a real crystal may have lost at 300 K. Another order, even of nearly the same energy, can halve or double a heavy mass.", "Values are capped at 50 mₑ. A heavier mass is only rough, and the interpolation's noise can make it far too light.", "These masses can depend strongly on the U, and with the same U two codes differed by a quarter in one of our tests. Real carriers in such a crystal may hop as small polarons, which are left out.", "The remaining notes are on the crystal's structure and ground state.", "In our tests on five chlorides and bromides, the gap in r²SCAN with a U was up to 1.5 eV too narrow.", "r²SCAN+U+rVV10 can choose the wrong magnetic order, or give one to a crystal that really has none."], "caution": "Some of these results are doubtful; see the notes after them.", "values": {"electron_mass_mₑ": 49, "electron_masses_by_direction_mₑ": {"in the ab plane": 34, "along c": "over 50"}, "electron_density_of_states_mass_mₑ": 30, "effective_density_of_conduction_states_at_300_K_per_cm3": 4.1e+21, "distance_to_the_next_conduction_band_of_its_spin_eV": 0.0, "hole_mass_mₑ": 3.7, "hole_masses_by_direction_mₑ": {"in the ab plane": 2.5, "along c": "over 50"}, "hole_density_of_states_mass_mₑ": 7.5, "effective_density_of_valence_states_at_300_K_per_cm3": 5.1e+20, "distance_to_the_next_valence_band_of_its_spin_eV": 0.0}, "structure": {"cell": {"a": 6.216, "c": 5.821}, "sites": [["Cd", "1a", 0, 0, 0], ["Ni", "2c", "1/3", "2/3", 0], ["Cl", "6k", 0.3569, 0, 0.2346]], "relaxed_in": "r²SCAN+U+rVV10 (U = 2.4 eV on Ni)", "starting_structure": "a calculated one from the Alexandria database"}, "ground_state": {"method": "r²SCAN+U+rVV10", "program": "dft", "energy_above_hull_meV_per_atom": 18, "magnetic_order": "antiferromagnetic"}, "notes_on_the_results": {"notes": ["Electrons: 33.8 mₑ in the ab plane and 410 along c, with a harmonic mean of 48.7. Their density-of-states mass, with all bands and valleys, is 29.8 mₑ. At the edge's own wavevector, the next band of its spin lies 0.06 eV higher. Among the states within 0.1 eV of the edge, that vertical distance falls to zero.", "Holes: 2.46 mₑ in the ab plane and 270 along c, with a harmonic mean of 3.68. Their density-of-states mass, with all bands and valleys, is 7.49 mₑ. Two bands of one spin meet at the edge, to within 5 meV.", "The magnetic cell is twice as large as the crystal's primitive cell. That folds the bands, so the next band can be the same one, brought from another wavevector."], "on_the_method": {"known_error": "We have no test on magnets or on bands as narrow as its electrons' and holes', whose masses depend strongly on the functional and the U, and whose real carriers often hop as small polarons."}}, "run_times": {"this_property": ["r²SCAN+U+rVV10 single point with band energies, 5 runs (18 atoms, 144 k-points, spin-polarised): from 19 s (bands at 149 k-points) to 82 s (bands at 320 k-points) on 16 vCPUs, summing to 3.3 min.", "BoltzTraP2, band interpolation and Boltzmann transport (18 atoms, 22 bands, 220 irreducible k-points): 7 s on 4 vCPUs (AMD EPYC).", "Together these used 53 vCPU-minutes."]}}